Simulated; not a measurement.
{"series": "Ions by the loss of Cp from MoCp(CO)3X, in the gas", "what_changes": "the ligand X", "about": "These values are gathered from the members' own records, and the series may have further members that aren't given here. A pair of members is compared in the methods that have both. The methods disagree on it if two put it in opposite orders, each by more than any stated margin, and it's otherwise too close to tell if one is within that margin. Signs are counted likewise. A percentage is null where the mean size is within the margin. Agreement between methods doesn't show that they're right.", "quantities": [{"quantity": "the threshold at 0 K of dissociative attachment, with the electron on what is lost, in eV", "methods_and_checks": ["A threshold is the least energy that an electron has to bring for the parts at rest, with no barrier or resonance calculated, and a negative one means that the step gives out energy. Single points in PySCF, in a triple-zeta basis with diffuse functions (quadruple zeta for CCSD(T)), on ωB97X-D3(BJ) structures, with a shared spin–orbit shift and, unless the value is vertical, zero-point energy. A member may never have been made. Each ion has the lowest form that any start reached. Other isomers weren't searched for, and may lie lower. Thresholds of attachment aren't checked against measurements."], "members": [{"member": "e⁻ + MoCpH(CO)3 → MoH(CO)3 + Cp⁻ (X = H)", "ωB97M-V": 3.25, "PBE0-D3(BJ)": 3.21, "r²SCAN-D4": 3.07, "B2GP-PLYP-D3(BJ)": 3.52}, {"member": "e⁻ + MoCpMe(CO)3 → MoMe(CO)3 + Cp⁻ (X = Me)", "ωB97M-V": 2.44, "PBE0-D3(BJ)": 2.29, "r²SCAN-D4": 2.1, "B2GP-PLYP-D3(BJ)": 2.64}, {"member": "e⁻ + MoCpCl(CO)3 → MoCl(CO)3 + Cp⁻ (X = Cl)", "ωB97M-V": 1.67, "PBE0-D3(BJ)": 1.56, "r²SCAN-D4": 1.43, "B2GP-PLYP-D3(BJ)": 1.82}], "agreement": {"margin": 0.05, "all methods": {"on_each_member's_sign": {"agree": 3, "disagree": 0}, "on_each_pair's_order": {"agree": 3, "disagree": 0}}, "PBE0-D3(BJ) against ωB97M-V": {"on_each_member's_sign": {"agree": 3, "disagree": 0}, "on_each_pair's_order": {"agree": 3, "disagree": 0}, "mean_difference": -0.1, "mean_absolute_difference_as_percent_of_the_mean_size": 4.1, "mean_absolute_difference_in_changes_between_members_as_percent_of_their_mean_size": 7.0}, "r²SCAN-D4 against ωB97M-V": {"on_each_member's_sign": {"agree": 3, "disagree": 0}, "on_each_pair's_order": {"agree": 3, "disagree": 0}, "mean_difference": -0.253, "mean_absolute_difference_as_percent_of_the_mean_size": 10.3, "mean_absolute_difference_in_changes_between_members_as_percent_of_their_mean_size": 10.1}, "B2GP-PLYP-D3(BJ) against ωB97M-V": {"on_each_member's_sign": {"agree": 3, "disagree": 0}, "on_each_pair's_order": {"agree": 3, "disagree": 0}, "mean_difference": 0.207, "mean_absolute_difference_as_percent_of_the_mean_size": 8.4, "mean_absolute_difference_in_changes_between_members_as_percent_of_their_mean_size": 7.6}}}, {"quantity": "the threshold at 0 K of dissociative ionisation, in eV", "methods_and_checks": ["A threshold is the least energy that an electron has to bring for the parts at rest, with no barrier or resonance calculated, and a negative one means that the step gives out energy. Single points in PySCF, in a triple-zeta basis with diffuse functions (quadruple zeta for CCSD(T)), on ωB97X-D3(BJ) structures, with a shared spin–orbit shift and, unless the value is vertical, zero-point energy. A member may never have been made. Each ion has the lowest form that any start reached. Other isomers weren't searched for, and may lie lower. The check that follows covers only the members that are marked as within it. On 16 measured thresholds of dissociative ionisation (of halomethanes, three hydrides and three carbonyls), ωB97M-V is off by a mean of 0.25 eV (2.1%), which passes the limit of 3% that was set beforehand, as do its trends."], "members": [{"member": "e⁻ + MoCpH(CO)3 → MoH(CO)3⁺ + Cp + 2 e⁻ (X = H)", "ωB97M-V": 12.13, "PBE0-D3(BJ)": 12.17, "r²SCAN-D4": 12.14, "B2GP-PLYP-D3(BJ)": 12.59}, {"member": "e⁻ + MoCpMe(CO)3 → MoMe(CO)3⁺ + Cp + 2 e⁻ (X = Me)", "ωB97M-V": 11.35, "PBE0-D3(BJ)": 11.39, "r²SCAN-D4": 11.31, "B2GP-PLYP-D3(BJ)": 11.78}, {"member": "e⁻ + MoCpCl(CO)3 → MoCl(CO)3⁺ + Cp + 2 e⁻ (X = Cl)", "ωB97M-V": 11.59, "PBE0-D3(BJ)": 11.72, "r²SCAN-D4": 11.64, "B2GP-PLYP-D3(BJ)": 12.17}], "agreement": {"margin": 0.05, "all methods": {"on_each_member's_sign": {"agree": 3, "disagree": 0}, "on_each_pair's_order": {"agree": 3, "disagree": 0}}, "PBE0-D3(BJ) against ωB97M-V": {"on_each_member's_sign": {"agree": 3, "disagree": 0}, "on_each_pair's_order": {"agree": 3, "disagree": 0}, "mean_difference": 0.07, "mean_absolute_difference_as_percent_of_the_mean_size": 0.6, "mean_absolute_difference_in_changes_between_members_as_percent_of_their_mean_size": 11.5}, "r²SCAN-D4 against ωB97M-V": {"on_each_member's_sign": {"agree": 3, "disagree": 0}, "on_each_pair's_order": {"agree": 3, "disagree": 0}, "mean_difference": 0.00667, "mean_absolute_difference_as_percent_of_the_mean_size": 0.3, "mean_absolute_difference_in_changes_between_members_as_percent_of_their_mean_size": 11.5}, "B2GP-PLYP-D3(BJ) against ωB97M-V": {"on_each_member's_sign": {"agree": 3, "disagree": 0}, "on_each_pair's_order": {"agree": 3, "disagree": 0}, "mean_difference": 0.49, "mean_absolute_difference_as_percent_of_the_mean_size": 4.2, "mean_absolute_difference_in_changes_between_members_as_percent_of_their_mean_size": 19.2}}}, {"quantity": "the threshold at 0 K of dissociative attachment, with the electron on what remains, in eV", "methods_and_checks": ["A threshold is the least energy that an electron has to bring for the parts at rest, with no barrier or resonance calculated, and a negative one means that the step gives out energy. Single points in PySCF, in a triple-zeta basis with diffuse functions (quadruple zeta for CCSD(T)), on ωB97X-D3(BJ) structures, with a shared spin–orbit shift and, unless the value is vertical, zero-point energy. A member may never have been made. Each ion has the lowest form that any start reached. Other isomers weren't searched for, and may lie lower. Thresholds of attachment aren't checked against measurements."], "members": [{"member": "e⁻ + MoCpH(CO)3 → MoH(CO)3⁻ + Cp (X = H)", "ωB97M-V": 2.26, "PBE0-D3(BJ)": 1.99, "r²SCAN-D4": 1.75, "B2GP-PLYP-D3(BJ)": 2.13}, {"member": "e⁻ + MoCpMe(CO)3 → MoMe(CO)3⁻ + Cp (X = Me)", "ωB97M-V": 1.57, "PBE0-D3(BJ)": 1.25, "r²SCAN-D4": 1.04, "B2GP-PLYP-D3(BJ)": 1.42}, {"member": "e⁻ + MoCpCl(CO)3 → MoCl(CO)3⁻ + Cp (X = Cl)", "ωB97M-V": 0.23, "PBE0-D3(BJ)": -0.15, "r²SCAN-D4": -0.39, "B2GP-PLYP-D3(BJ)": -0.04}], "agreement": {"margin": 0.05, "all methods": {"on_each_member's_sign": {"agree": 2, "disagree": 1}, "on_each_pair's_order": {"agree": 3, "disagree": 0}}, "PBE0-D3(BJ) against ωB97M-V": {"on_each_member's_sign": {"agree": 2, "disagree": 1}, "on_each_pair's_order": {"agree": 3, "disagree": 0}, "mean_difference": -0.323, "mean_absolute_difference_as_percent_of_the_mean_size": 23.9, "mean_absolute_difference_in_changes_between_members_as_percent_of_their_mean_size": 5.4}, "r²SCAN-D4 against ωB97M-V": {"on_each_member's_sign": {"agree": 2, "disagree": 1}, "on_each_pair's_order": {"agree": 3, "disagree": 0}, "mean_difference": -0.553, "mean_absolute_difference_as_percent_of_the_mean_size": 40.9, "mean_absolute_difference_in_changes_between_members_as_percent_of_their_mean_size": 5.4}, "B2GP-PLYP-D3(BJ) against ωB97M-V": {"on_each_member's_sign": {"agree": 2, "disagree": 0, "too_close_to_tell": 1}, "on_each_pair's_order": {"agree": 3, "disagree": 0}, "mean_difference": -0.183, "mean_absolute_difference_as_percent_of_the_mean_size": 13.5, "mean_absolute_difference_in_changes_between_members_as_percent_of_their_mean_size": 6.9}}}]}